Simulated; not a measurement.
{"formula": "AlV4S8", "space_group": "F-43m", "property": "relaxed structure and ground state", "method": {"name": "r²SCAN+D3", "program": "dft", "in_general": "The crystal is relaxed with density functional theory in a plane-wave PAW code, using r²SCAN+D3, with spin. That is r²SCAN, a meta-GGA functional, with the D3(BJ) correction for dispersion forces. DFT starts from a learned potential's guess (PET-MAD or PET-OMat) where that lies near the starting structure, and from the starting structure too where the guess goes far. A few collinear magnetic orders are tried wherever a moment survives, and the relaxation keeps the starting symmetry unless such an order lowers it. All this is at 0 K, for perfectly ordered crystals, without zero-point energy, spin–orbit coupling or a Hubbard U. D3 adds an attraction between pairs of atoms, whose strength goes by their elements and their numbers of neighbours. It is used with Becke–Johnson damping and without its three-body term. D4 has one, but its pair terms differ too, since they depend on charges and have other fitted numbers. In the binding between layers, chains or molecules, that difference outweighed the triples in about half of 38 crystals that we compared. For some elements the pairs' strength can change abruptly with the number of neighbours, which put steps of up to 75 meV per atom in the energies of their measured crystals as we scaled the cells. Such steps turned up with Cr, Mn, Fe, Co, Ni, Ge, Mo, Tc, Ru, Pd, In, Sn, W, Re, Tl and Pb, though seldom with some of them.", "caveats": ["The ground state's runs didn't search the filling of the open d or f shell, so a state of lower energy, perhaps with a gap, may have been missed."]}, "notes": ["The V ions lie on a symmetry axis with their d level partly filled, and no run started from a Jahn–Teller distortion that alternates from ion to ion. So r²SCAN+D3 could have missed a gap that needs such a distortion, or an order of the orbitals or charges."], "values": {"volume_Å3_per_atom": 17.19, "density_g_per_cm3": 3.62, "formation_energy_eV_per_atom": -1.213, "band_gap_eV": 0.0, "magnetic_order": "ferromagnetic", "net_spin_moment_μB_per_formula_unit": 5.0, "largest_atomic_spin_moment_μB": 1.15}, "structure": {"cell": {"a": 9.633}, "sites": [["Al", "4a", 0, 0, 0], ["V", "16e", 0.3939, 0.3939, 0.3939], ["S", "16e", 0.1347, 0.1347, 0.1347], ["S", "16e", 0.6294, 0.6294, 0.6294]], "relaxed_in": "r²SCAN+D3", "starting_structure": "a calculated one from the Materials Project", "before_relaxation": {"space_group": "F-43m", "cell": {"a": 9.713}, "sites": [["Al", "4a", 0, 0, 0], ["V", "16e", 0.3944, 0.3944, 0.3944], ["S", "16e", 0.1354, 0.1354, 0.1354], ["S", "16e", 0.6293, 0.6293, 0.6293]]}}, "notes_on_the_results": {"notes": ["Relaxed AlV₄S₈: space group F-43m, 13 atoms in the primitive cell, 17.19 Å³ per atom, 3.62 g/cm³", "Neighbours: Al has 4 S at 2.25 Å [AlS₄ tetrahedron]. V has 6 S (3 at 2.29 and 3 at 2.53 Å) and 3 V at 2.89 Å [VS₆ octahedron, uneven bonds, angles 77 to 101°]. S1 has 1 Al at 2.25 Å and 3 V at 2.53 Å. S2 has 3 V at 2.29 Å.", "Formation energy: −1.213 eV per atom, from fcc Al (space group Fm-3m), bcc V (space group Im-3m) and orthorhombic S₈ (space group Fddd).", "Magnetism: ferromagnetic, with a net moment of 5.00 μB per formula unit (μ₀M = 0.261 T). The moments within atomic spheres, whose radii are about 0.4 of each atom's shortest bond and so grow with it, are V 1.15, S1 −0.04, S2 −0.09 μB.", "This is the lowest state found from six collinear starts. On the structure relaxed from parallel spins, rougher runs with fewer k-points give the states these energies in meV per V, by the share of V–V pairs that are opposed: parallel, 0; none at 2.89 Å, 2/3 at 3.92 Å and 2/3 at 5.92 Å, +14.1; 2/3 at 2.89 Å, none at 3.92 Å and 2/3 at 5.92 Å, +90; 2/3 at 2.89 Å, 2/3 at 3.92 Å and 1/3 at 5.92 Å, +97. With each relaxed and with the full k-points, the best other state lies 12.7 meV per V higher. The list leaves out further states, from +97 up.", "Band gap (r²SCAN+D3): none, so it is a metal. The density of states at the Fermi level, averaged over about 0.1 eV, is 0.20 per eV per atom. Its spin polarisation is 100%, in favour of the minority spin. It is a half-metal: the majority spin has a gap of 1.11 eV, with the Fermi level 0.66 eV above the gap's lower edge."]}, "run_times": {"this_calculation": ["r²SCAN+D3 single point, 5 runs (13 atoms): from 7 s (5×5×5 k-mesh, spin-polarised, light settings) to 34 s (432 k-points, spin-polarised) on 4 vCPUs, summing to 83 s.", "r²SCAN+D3 single point, 4 runs (26 atoms, spin-polarised): from 13 s (108 k-points, light settings) to 33 s (216 k-points) on 16 vCPUs (Intel Xeon), summing to 86 s.", "r²SCAN+D3 relaxation, 2 runs (spin-polarised): 9 s (13 atoms, 6×6×6 k-mesh, 6 steps) and 15 s (26 atoms, 36 k-points, 5 steps) on 16 vCPUs.", "r²SCAN+D3 single point (13 atoms, 5×5×5 k-mesh, spin-polarised, light settings): 34 s on 4 vCPUs (AMD EPYC).", "r²SCAN+D3 single point with band energies, 2 runs (13 atoms, 432 k-points, spin-polarised): 8 s (bands at 22 k-points) and 11 s (bands at 45 k-points) on 16 vCPUs (AMD EPYC).", "s-dftd3, D3 dispersion energies at several volumes (13 atoms): 1 s on 4 vCPUs (AMD EPYC).", "Together these used 42 vCPU-minutes."]}}